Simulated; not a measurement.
{"formula": "Ca3RhZn3", "space_group": "C2/m", "property": "Bader charges", "method": {"name": "r²SCAN, with Bader's analysis of the density", "program": "our DFT code", "known_error": "In our tests on over 100 crystals, our DFT code's and VASP's mean charges of an element differed by 0.01 e in the median, and by about 0.3 e at most, in perchlorates, where our DFT code's match a calculation with all the electrons."}, "notes": ["Sites are numbered by element in the order of the structure's list, and are given only where an element's atoms differ by 0.05 e or more.", "A Bader charge is not an oxidation state: in a salt it's usually smaller, and in an alloy it also counts how the atoms share the space.", "Our own script averages the atoms' charges, and gives any maximum of the density on a bond between two like atoms of a non-metal or metalloid to those atoms.", "Electrons between the atoms, as in an electride, count as an atom's unless the density has a maximum there."], "structure": {"cell": {"a": 10.834, "b": 4.156, "c": 15.198, "beta": 106.61}, "sites": [["Ca", "4i", 0.0216, 0, 0.3879], ["Ca", "4i", 0.1123, 0, 0.922], ["Ca", "4i", 0.2515, 0, 0.2435], ["Rh", "4i", 0.2776, 0, 0.6203], ["Zn", "4i", 0.3226, 0, 0.4635], ["Zn", "4i", 0.4047, 0, 0.9223], ["Zn", "4i", 0.4542, 0, 0.7674]], "relaxed_in": "r²SCAN", "starting_structure": "a calculated one from the Alexandria database"}, "values": {"mean_charges_e": {"Ca": 1.32, "Rh": -1.48, "Zn": -0.83}, "charges_of_unlike_sites_e": {"Ca1": 1.35, "Ca2": 1.3, "Ca3": 1.31, "Zn1": -0.23, "Zn2": -1.26, "Zn3": -0.99}, "mean_basin_volumes_Å3": {"Ca": 16.0, "Rh": 28.9, "Zn": 29.0}}, "ground_state": {"method": "r²SCAN", "program": "our DFT code", "energy_above_hull_meV_per_atom": 27, "magnetic_order": "none"}, "run_times": {"this_property": ["Our DFT code, r²SCAN single point with Bader charges (14 atoms, 288 k-points): 27 s on 16 vCPUs (AMD EPYC)."]}}